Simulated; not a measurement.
{"formula": "K2PdP2S6", "space_group": "Pnma", "property": "relaxed structure and formation energy", "method": {"name": "r²SCAN+rVV10", "program": "dft"}, "notes": ["A learned potential took the relaxation's first steps, and DFT finished it. No distortion of lower symmetry was looked for, except any that an order of spins or orbitals brings, so the crystal may be unstable against one.", "The hull is built from a list of measured and predicted phases of these elements, in the same method. Most of those were relaxed by a learned potential and then loosely by DFT, which in a few left the potential's cell as it was.", "In our tests the cohesive energies of 22 transition metals missed by 0.4 eV per atom on average, and a compound carries its elements' errors in proportion.", "A label such as K1 counts that element's sites, in the structure's order.", "Our list of phases has no other structure of this formula, so none was compared.", "The gap in r²SCAN+rVV10 is typically 20 to 30% too narrow, by our tests."], "values": {"formation_energy_eV_per_atom": -0.808, "energy_above_hull_meV_per_atom": 0, "cohesive_energy_eV_per_atom": 3.7, "band_gap_eV": 1.41, "gap_is_direct": true, "least_direct_gap_eV": 1.41, "density_g_per_cm3": 2.67, "volume_Å3_per_atom": 24.81, "magnetic_order": "none", "dimensions_of_bonding": 3, "is_polar": false, "nearest_neighbours_Å": {"P–S": 1.97, "Pd–S": 2.35, "K–S": 3.26}, "neighbours": {"K1": "9 S at 3.39 to 3.68 Å [2 more S at 4.13 Å]", "K2": "9 S at 3.26 to 3.77 Å and 2 Pd at 3.40 Å [1 more S at 4.46 Å]", "Pd": "4 S at 2.35 Å [PdS₄ square, angles 82 to 98°]", "P1 and P2": "3 S at 1.97 to 2.13 Å and 1 P at 2.21 Å", "S1": "1 P at 2.13 Å, 2 Pd at 2.35 Å and 2 K at 3.77 Å", "S2": "1 P at 1.97 Å and 4 K (1 at 3.39 and 3 at 3.56 Å)", "S3": "1 P at 2.05 Å, 1 Pd at 2.35 Å (P–S–Pd 104°) and 2 K at 3.39 and 3.50 Å", "S4": "1 P at 1.98 Å and 4 K (2 at 3.26, 1 at 3.65 and 1 at 3.68 Å)"}, "shortest_distances_of_other_pairs_Å": {"K–P": 3.5, "Pd–Pd": 3.51}, "lowest_mixture_of_other_formulas": [{"formula": "K2P2S6", "space_group": "Immm", "share_of_atoms": 0.364, "formation_energy_eV_per_atom": -0.796, "structure_is_from": "the Materials Project"}, {"formula": "K4PdP2S8", "space_group": "P-1", "share_of_atoms": 0.273, "formation_energy_eV_per_atom": -0.994, "structure_is_from": "the Materials Project"}, {"formula": "KPdPS4", "space_group": "I4/mcm", "share_of_atoms": 0.255, "formation_energy_eV_per_atom": -0.726, "structure_is_from": "OQMD"}, {"formula": "PdPS", "space_group": "Pbcn", "share_of_atoms": 0.109, "formation_energy_eV_per_atom": -0.506, "structure_is_from": "the Materials Project"}], "energy_above_that_mixture_meV_per_atom": -8}, "structure": {"cell": {"a": 15.421, "b": 7.02, "c": 10.082}, "sites": [["K", "4c", 0.1212, 0.25, 0.4358], ["K", "4c", 0.1811, 0.25, 0.9185], ["Pd", "4a", 0, 0, 0], ["P", "4c", 0.3285, 0.25, 0.6546], ["P", "4c", 0.4435, 0.25, 0.7853], ["S", "4c", 0.4005, 0.25, 0.4739], ["S", "4c", 0.4093, 0.25, 0.9736], ["S", "8d", 0.009, 0.0076, 0.7673], ["S", "8d", 0.2371, 0.5088, 0.1726]], "relaxed_in": "r²SCAN+rVV10", "before_relaxation": {"source": "a calculated one from the Materials Project", "space_group": "Pnma", "cell": {"a": 15.947, "b": 7.214, "c": 10.269}, "sites": [["K", "4c", 0.119, 0.25, 0.4354], ["K", "4c", 0.1832, 0.25, 0.9137], ["Pd", "4a", 0, 0, 0], ["P", "4c", 0.3319, 0.25, 0.6498], ["P", "4c", 0.4435, 0.25, 0.7811], ["S", "4c", 0.4053, 0.25, 0.4732], ["S", "4c", 0.4098, 0.25, 0.9672], ["S", "8d", 0.008, 0.0128, 0.7697], ["S", "8d", 0.2327, 0.5149, 0.1663]]}}, "notes_on_the_results": {"notes": ["Through its 4 S, Pd shares corners with 2 Pd (Pd–S–Pd 97°) and 4 P. Through its 3 S, each P shares corners with 2 Pd. That count leaves out K.", "The formation energy is relative to bcc K, fcc Pd (ferromagnetic in r²SCAN+rVV10, unlike the real metal; the moments lower that metal by about 10 meV per Pd atom), black P (measured enthalpies usually start from red P or else from white P, which lies higher) and orthorhombic S₈.", "The relaxed crystal is itself among the listed phases, one from the Materials Project, and the Materials Project or the COD lists a sample in its space group.", "No moments survive from a start with parallel spins.", "The band gap is direct, at Γ."], "on_the_method": {"known_error": "On compounds with a large volume per atom in our tests, it missed measured formation enthalpies by 0.06 eV per atom and volumes by 1.7% on average. Its competing phases and elements may have used any of our builds. Put on one zero, their energies agreed within 0.13 meV per atom in nine of ten, but about one magnetic run in fifty ended in another state."}}, "run_times": {"relaxation_and_ground_state": ["The learned potential PET-MAD, first guess at the structure, which DFT may not use (44 atoms): 12 s on 4 vCPUs (AMD EPYC).", "r²SCAN+rVV10 single point, 2 runs (44 atoms): 16 s (36 k-points) and 22 s (12 k-points, spin-polarised) on 16 vCPUs (AMD EPYC).", "r²SCAN+rVV10 relaxation (44 atoms, 12 k-points, 7 steps): 30 s on 16 vCPUs (AMD EPYC).", "r²SCAN+rVV10 single point with band energies, 2 runs (44 atoms, 12 k-points): 12 s (bands at 4 k-points) and 23 s (bands at 28 k-points) on 16 vCPUs (AMD EPYC).", "Together these used 28 vCPU-minutes."]}}